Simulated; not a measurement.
{"formula": "WCo7", "space_group": "Fm-3m", "property": "orbital make-up of the electronic states", "method": {"name": "r²SCAN, with Löwdin's projections of the states", "program": "our DFT code", "known_error": "In our tests on 61 crystals, our DFT code and VASP agreed within 0.05 eV on a centre and 1 point on a share nine times in ten, but another choice of orbitals often changes a share by 10 to 60% of itself, and typically moves a centre by 0.1 eV, or by 0.3 for an early metal's d and 0.7 for a metal's p."}, "notes": ["Our DFT code projects the states on free atoms' orbitals, made orthogonal by Löwdin's method, and our own script averages over energy, so counts and shares are approximate.", "A shell's centre is the mean energy of the middle 80% of its filled states, over all its element's atoms, and its marks are the means around their 10% and 90% points. Its count includes its share of the bonds, so a formally empty shell has one too.", "Energies are from the Fermi level, and states are counted down to −12 eV, or −17 for W 5d. A shell may have gaps between its marks, so its centre is a mean and needn't be a level. Weight in a distant band can pull a mark far out, and the centre too.", "Densities of states are of both spins, and are converged to about 5%, except beside narrow peaks and in dips. Those at the Fermi level are averaged over about 0.1 eV, so beside a steep edge they take in its tail.", "The rest of the states lies in shells that aren't named, such as most elements' outer s, or in no orbital, as between the atoms. Most metals' empty p shells aren't projected on, so their neighbours' counts and shares take in part of that weight.", "These states are calculated without spin–orbit coupling, which would split W 5d.", "The remaining notes are on the crystal's structure and ground state.", "r²SCAN puts the magnetic metals Cr, Fe and Co too low in energy beside many of their compounds, so one that has been made can seem unstable, most of all where that element is among its competing phases.", "r²SCAN can give a metal moments that are too large, or that the real one lacks, and can choose the wrong order."], "structure": {"cell": {"a": 7.088}, "sites": [["W", "4a", 0, 0, 0], ["Co", "4b", 0.5, 0.5, 0.5], ["Co", "24d", 0, 0.25, 0.25]], "relaxed_in": "r²SCAN", "starting_structure": "a calculated one from the Alexandria database"}, "values": {"filled_shells": {"W 5d": {"electrons_per_atom": 5.0, "centre_eV": -4.08, "lower_mark_eV": -5.8, "upper_mark_eV": -1.5}, "Co 3d": {"electrons_per_atom": 7.8, "centre_eV": -2.64, "lower_mark_eV": -4.8, "upper_mark_eV": -0.9}}, "states_at_the_fermi_level_per_eV_per_atom": 0.9, "mean_states_per_eV_per_atom_in_ranges_from_the_fermi_level": {"−1.5 to 0 eV": 1.19, "−0.3 to 0 eV": 0.74, "0 to 0.3 eV": 1.09, "0 to 1.5 eV": 1.19}, "shares_at_the_fermi_level_percent": {"Co 3d": 84, "W 5d": 10, "the rest": 6}, "states_at_the_fermi_level_per_eV_per_atom_of_its_element": {"W 5d": 0.73, "Co 3d": 0.87}}, "ground_state": {"method": "r²SCAN", "program": "our DFT code", "energy_above_hull_meV_per_atom": 176, "magnetic_order": "ferromagnetic"}, "notes_on_the_results": {"notes": ["Within 1.5 eV of the Fermi level the density of states, per eV and atom and averaged over about 0.1 eV, is highest (1.98) at −1.10 eV. Within 1.5 eV of the Fermi level it is lowest (0.64) at −0.40 eV."]}, "run_times": {"this_property": ["Our DFT code, r²SCAN single point with density of states (8 atoms, 9×9×9 k-mesh, 16×16×16 k-mesh for the density of states, spin-polarised): 19 s on 16 vCPUs (AMD EPYC)."]}}